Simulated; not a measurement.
{"formula": "CaYIr6B4", "space_group": "Pmmm", "property": "magnetic moments under pressure", "method": {"name": "r²SCAN, from cells of slightly less and more volume with the shape and atoms relaxed, at 0 K", "program": "dft", "known_error": "In our tests of r²SCAN on three strongly magnetic metals, the net moment's fall with pressure was within 12% of the measured one in two of them, but three times too small in YFe₂, and in 29 crystals whose d ln m/d ln V was 1 or more, another meta-GGA found no magnetic order in half, and typically differed by a factor of two in the rest."}, "notes": ["The values leave out spin–orbit coupling."], "caution": "The crystal's structure or ground state is in some doubt; see the notes after the results.", "values": {"log_moment_slope_with_log_volume": null, "hydrostatic_bulk_modulus_GPa": 252}, "structure": {"cell": {"a": 2.937, "b": 5.6, "c": 9.693}, "sites": [["Ca", "1a", 0, 0, 0], ["Y", "1g", 0, 0.5, 0.5], ["Ir", "1d", 0.5, 0, 0.5], ["Ir", "1f", 0.5, 0.5, 0], ["Ir", "4v", 0.5, 0.2527, 0.2532], ["B", "2q", 0, 0, 0.3316], ["B", "2r", 0, 0.5, 0.1653]], "relaxed_in": "r²SCAN", "starting_structure": "a calculated one, made by putting other elements into a structure from the Materials Project or the Crystallography Open Database and relaxing it with the learned potential PET-OMat"}, "ground_state": {"method": "r²SCAN", "program": "dft", "energy_above_hull_meV_per_atom": 19, "magnetic_order": "ferromagnetic", "kind_of_order_is_decided_in_this_method": false}, "notes_on_the_results": {"notes": ["With 2% less and more volume (steps of 0.02 in ln V), and the shape and atoms relaxed, in the same magnetic order, the pressure changes by +5.27 and −4.81 GPa, which is a bulk modulus of 252 GPa. Each 1% of volume changes a by 0.31%, b by 0.35% and c by 0.35%.", "The moments are too weak for a slope, at 0.016 μB per atom. From the squeezed cell to the stretched one, the integral of the spin density's size is 0.016, 0.016 and 0.016 μB per atom.", "The remaining notes are on the crystal's structure and ground state.", "The magnetic order is undecided, since no order with opposed spins was tried. DFT often gives a metal weak moments that the real one lacks, so this one's may not be real."]}, "run_times": {"this_property": ["r²SCAN relaxation in a fixed cell, 8 runs (12 atoms, 560 k-points, spin-polarised): from 32 s (2 steps) to 52 s (4 steps) on 16 vCPUs (AMD EPYC), summing to 5.4 min."]}}